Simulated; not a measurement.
{"formula": "WNiP", "space_group": "P-62m", "property": "surface energy and work function", "of": {"face": "(1 0 -1 0)", "termination": "W, with P at 0.41 Å beneath it as cut"}, "method": {"name": "r²SCAN on a slab", "program": "dft", "known_error": "In our r²SCAN tests, work functions were 0.2 eV too low on average and up to 0.7 (37 faces of 16 crystals), and five elements' mean surface energies within 21% of measurement; compounds' are untested."}, "notes": ["The slab has no spin, so any moment that Ni would take up at the face is left out.", "The surface stress is rough: in our test on one face of a metal, it went from 0.8 to 1.9 N/m with the mesh and the thickness.", "The cut breaks 18.3 W–Ni (2.70 Å), 18.3 W–P (2.57 Å), 18.3 W–W (3.02 Å) and 9.2 Ni–P (2.20 Å) bonds per nm², for the two new faces together.", "The slab is bare and stoichiometric. A learned potential (PET-OMat) chose its cut and starting positions, from which r²SCAN relaxed it. A reconstruction may have been missed, and no other thickness was tried.", "The values leave out spin–orbit coupling."], "caution": "The crystal's structure or ground state is in some doubt; see the notes after the results.", "values": {"surface_energy_J_per_m2": 2.15, "work_function_eV": 4.37, "tensile_surface_stress_averaged_over_directions_N_per_m": 3.7, "outer_atoms_move_out_from_slab_middle_A": {"W": -0.23}}, "structure": {"cell": {"a": 5.79, "c": 3.769}, "sites": [["W", "3f", 0.4144, 0, 0], ["Ni", "3g", 0.7473, 0, 0.5], ["P", "1a", 0, 0, 0], ["P", "2d", "1/3", "2/3", 0.5]], "relaxed_in": "r²SCAN", "starting_structure": "a calculated one from the Materials Project", "slab": {"atoms": 27, "thickness_A": 15.0, "surface_cell": {"a": 3.77, "b": 5.79, "gamma": 90.0}}}, "ground_state": {"method": "r²SCAN", "program": "dft", "energy_above_hull_meV_per_atom": 52, "magnetic_order": "none"}, "notes_on_the_results": {"notes": ["Another cut of this face gives 2.21 J/m².", "The remaining notes are on the crystal's structure and ground state.", "Learned potentials relaxed some other structures of this formula and put them higher, and DFT didn't calculate them, so one may still be lower."]}, "run_times": {"this_property": ["The learned potential PET-OMat, first guess at the structure, which DFT may not use (9 atoms): 9 s on 4 vCPUs (AMD EPYC).", "The learned potential PET-OMat, screening and relaxations of candidate slabs, 3 runs (at most 112 atoms): from 60 s (1 face) to 3.7 min (12 faces) on 16 vCPUs, summing to 5.8 min.", "r²SCAN relaxation in a fixed cell (45 atoms, 36 k-points, cell with vacuum, 6 steps): 1.9 min on 16 vCPUs (Intel Xeon).", "r²SCAN single point, 2 runs: 73 s (9 atoms, 1,856 k-points) and 5.4 min (45 atoms, 64 k-points, cell with vacuum) on 4 vCPUs.", "r²SCAN relaxation in a fixed cell, 3 runs (cell with vacuum): from 37 s (27 atoms, 70 k-points, 6 steps) to 4.1 min (54 atoms, 28 k-points, 13 steps) on 16 vCPUs (AMD EPYC), summing to 6.5 min.", "r²SCAN single point, 5 runs: from 39 s (27 atoms, 150 k-points, cell with vacuum) to 2.6 min (54 atoms, 80 k-points, cell with vacuum) on 16 vCPUs (AMD EPYC), summing to 6.9 min.", "r²SCAN single point (9 atoms, 1,950 k-points): 78 s on 4 vCPUs (AMD EPYC).", "Together these used 6.2 vCPU-hours.", "These runs were for 4 cuts of its faces together."]}}